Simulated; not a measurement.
{"formula": "FePd4Pt3", "space_group": "Pmmn", "property": "relaxed structure and formation energy", "method": {"name": "r²SCAN", "program": "dft", "known_error": "On magnetic metals in our tests, it missed measured formation enthalpies by 0.08 eV per atom and volumes by 2% on average. Its competing phases and elements may have used any of our builds. Put on one zero, their energies agreed within 0.13 meV per atom in nine of ten, but about one magnetic run in fifty ended in another state."}, "notes": ["A learned potential took the relaxation's first steps, and DFT finished it. No distortion of lower symmetry was looked for, except any that an order of spins or orbitals brings, so the crystal may be unstable against one.", "The values with spin–orbit coupling rest on a further run, with no atom moved and the spins started along c. All the others leave it out.", "The hull is built from a list of measured and predicted phases of these elements, in the same method. Most of those were relaxed by a learned potential and then loosely by DFT, which in a few left the potential's cell as it was.", "In our tests the cohesive energies of 22 transition metals missed by 0.4 eV per atom on average, and a compound carries its elements' errors in proportion.", "The states at the Fermi level are averaged over about 0.1 eV.", "A label such as Pd1 counts that element's sites, in the structure's order.", "The formation energy is relative to ferromagnetic bcc Fe, fcc Pd (ferromagnetic in r²SCAN, unlike the real metal; the moments lower that metal by about 10 meV per Pd atom) and fcc Pt.", "Our list of phases has no other structure of this formula, so none was compared.", "r²SCAN puts the magnetic metals Cr, Fe and Co too low in energy beside many of their compounds, so one that has been made can seem unstable, most of all where that element is among its competing phases. In our tests, the formation energies of CoSb, Co₂P, Zr₂Co, HfCo₂, FeGe, FeSi and Cr₃Si lay about 0.1 to 0.2 eV per atom above measured ones, but those of Pt's alloys with Cr or Fe (CrPt₃, FePt, FePt₃ and Fe₃Pt) lay about as far below.", "r²SCAN can give a metal moments that are too large, or that the real one lacks, and can choose the wrong order."], "values": {"formation_energy_eV_per_atom": -0.139, "energy_above_hull_meV_per_atom": 24, "cohesive_energy_eV_per_atom": 4.9, "band_gap_eV": 0.0, "states_at_fermi_level_per_eV_per_atom": 0.79, "unenhanced_sommerfeld_coefficient_mJ_per_K2_per_mol_of_atoms": 1.86, "density_g_per_cm3": 14.94, "volume_Å3_per_atom": 14.82, "magnetic_order": "ferromagnetic", "kind_of_order_is_decided_in_this_method": true, "net_moment_μB_per_formula_unit": 5.64, "formation_energy_with_spin_orbit_eV_per_atom": -0.134, "band_gap_with_spin_orbit_eV": 0.0, "states_at_fermi_level_with_spin_orbit_per_eV_per_atom": 0.87, "dimensions_of_bonding": 3, "is_polar": false, "nearest_neighbours_Å": {"Pt–Pt": 2.69, "Fe–Pt": 2.7, "Fe–Pd": 2.74, "Pd–Pt": 2.74, "Pd–Pd": 2.75}, "neighbours": {"Fe": "8 Pt (2 at 2.70 and 6 at 2.74 Å) and 4 Pd (2 at 2.74 and 2 at 2.75 Å) [cuboctahedron]", "Pd1": "8 Pd (4 at 2.77 and 4 at 2.78 Å) and 4 Pt (2 at 2.78 and 2 at 2.79 Å) [cuboctahedron]", "Pd2": "2 Pt at 2.74 Å, 8 Pd (4 at 2.75, 2 at 2.78 and 2 at 2.82 Å) and 2 Fe at 2.75 Å [cuboctahedron]", "Pd3": "1 Fe at 2.74 Å, 3 Pt (2 at 2.74 and 1 at 2.78 Å) and 8 Pd at 2.75 to 2.82 Å [cuboctahedron]", "Pt1": "6 Pt (2 at 2.69 and 4 at 2.78 Å), 2 Fe at 2.70 Å and 4 Pd at 2.78 Å [cuboctahedron]", "Pt2": "5 Pt (1 at 2.69, 2 at 2.72 and 2 at 2.78 Å), 4 Pd (3 at 2.74 and 1 at 2.79 Å) and 3 Fe at 2.74 Å [cuboctahedron]"}, "shortest_distances_of_other_pairs_Å": {"Fe–Fe": 3.89}, "lowest_mixture_of_other_formulas": [{"formula": "FePd6Pt2", "space_group": "P4_2/mnm", "share_of_atoms": 0.643, "formation_energy_eV_per_atom": -0.135, "structure_is_by_analogy": true}, {"formula": "FePd2Pt5", "space_group": "I4/mmm", "share_of_atoms": 0.286, "formation_energy_eV_per_atom": -0.191, "structure_is_from": "Alexandria"}, {"formula": "FePt3", "space_group": "Pm-3m", "share_of_atoms": 0.071, "formation_energy_eV_per_atom": -0.297, "structure_is_from": "the Materials Project"}], "energy_above_that_mixture_meV_per_atom": 24}, "structure": {"origin_choice": 2, "cell": {"a": 3.894, "b": 7.816, "c": 7.794}, "sites": [["Fe", "2a", 0.25, 0.25, 0.1213], ["Pd", "2a", 0.25, 0.25, 0.6261], ["Pd", "2b", 0.25, 0.75, 0.6286], ["Pd", "4e", 0.25, 0.0023, 0.37], ["Pt", "2b", 0.25, 0.75, 0.119], ["Pt", "4e", 0.25, 0.5036, 0.8781]], "relaxed_in": "r²SCAN", "before_relaxation": {"source": "a calculated one from the Alexandria database", "space_group": "Pmmn", "origin_choice": 2, "cell": {"a": 3.927, "b": 7.874, "c": 7.858}, "sites": [["Fe", "2a", 0.25, 0.25, 0.121], ["Pd", "2a", 0.25, 0.25, 0.6261], ["Pd", "2b", 0.25, 0.75, 0.6301], ["Pd", "4e", 0.25, 0.0021, 0.3699], ["Pt", "2b", 0.25, 0.75, 0.1182], ["Pt", "4e", 0.25, 0.5028, 0.8786]]}}, "run_times": {"relaxation_and_ground_state": ["The learned potential PET-OMat, first guess at the structure, which DFT may not use (16 atoms): 10 s on 4 vCPUs (AMD EPYC).", "r²SCAN single point, 2 runs (16 atoms): 40 s (192 k-points, light settings) and 60 s (32 k-points, spin-polarised) on 4 vCPUs (Intel Xeon).", "r²SCAN single point, 14 runs (spin-polarised): from 21 s (16 atoms, 192 k-points, light settings) to 4.5 min (64 atoms, 72 k-points, light settings) on 16 vCPUs (Intel Xeon), summing to 18 min.", "r²SCAN relaxation, 3 runs (spin-polarised, 4 steps): from 41 s (16 atoms, 160 k-points) to 2.8 min (32 atoms, 200 k-points) on 16 vCPUs (Intel Xeon), summing to 4.3 min.", "r²SCAN single point with band energies (16 atoms, 400 k-points, bands at 190 k-points, spin-polarised): 2.6 min on 16 vCPUs (Intel Xeon).", "r²SCAN single point with density of states (16 atoms, 72 k-points, 576-point k-mesh for the density of states, spin-polarised): 37 s on 16 vCPUs (AMD EPYC).", "r²SCAN+SOC single point with density of states (16 atoms, 72 k-points, 576-point k-mesh for the density of states): 2.6 min on 16 vCPUs (Intel Xeon).", "Together these used 7.7 vCPU-hours."]}}